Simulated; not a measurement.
{"formula": "LiCaTmF6", "space_group": "P4_2nm", "property": "point defect", "of": {"defect": "interstitial H"}, "method": {"name": "r²SCAN supercell at one k-point, searched from several starting structures in PBEsol, corrected for its size, and set against HSE06's band edges", "program": "VASP 6.6.1, with our DFT code for the band edges and the permittivity, and pydefect 0.10.1 for the correction"}, "notes": ["Charges from +1 to −1 were calculated, in a supercell of 72 atoms whose images lie 10.0 Å apart. There, at one mean-value k-point, away from Γ, VASP relaxed eleven defect structures with PBEsol, and then, with r²SCAN, the best at each charge that the defect held. A relaxation stops, often at its first step in the second functional, once it is predicted to gain under 4 meV more in the first or 8 meV in the second, and that gain is counted. One that runs out of steps may have up to 50 meV left. The size correction (after Kumagai and Oba) uses a static permittivity of 7.3 to 8.4 by axis.", "Only its likeliest places were calculated, so a lower one may have been missed. Only the nearest neighbours are listed, so longer bonds may be left out.", "The remaining notes are on the crystal's structure and ground state.", "Tm is calculated as trivalent, with its 4f electrons held in the core, so their moment and levels are left out. Its PAW file is pslibrary's, regenerated with an added f projector that was set by agreement with VASP.", "Tm's empty 4f level may really lie below the conduction band, and narrow the gap.", "The gap in r²SCAN is usually too narrow, unless a real 4f level lies inside it."], "caution": "Some of these results are doubtful; see the notes after them.", "structure": {"cell": {"a": 4.992, "c": 10.065}, "sites": [["Li", "2a", 0, 0, 0], ["Ca", "2a", 0, 0, 0.3307], ["Tm", "2a", 0, 0, 0.6644], ["F", "4c", 0.1859, 0.1859, 0.8314], ["F", "4c", 0.1982, 0.1982, 0.1565], ["F", "4c", 0.2022, 0.2022, 0.5066]], "relaxed_in": "r²SCAN", "starting_structure": "a calculated one from the Alexandria database"}, "values": {"stable_charges": null, "transition_levels": null, "formation_energy_with_fermi_level_at_valence_band_top_eV": null, "formation_energy_with_fermi_level_in_mid_gap_eV": null}, "ground_state": {"method": "r²SCAN", "program": "our DFT code", "energy_above_hull_meV_per_atom": 112, "magnetic_order_without_4f_moments": "none"}, "notes_on_the_results": {"notes": ["The band edges are HSE06's, by our DFT code, 9.3 eV apart. Aligned by the mean electrostatic potential, HSE06's valence-band top lies 1.05 eV below r²SCAN's, and its conduction-band bottom 0.35 eV above r²SCAN's, whose gap is 7.84 eV with the supercell's settings. The 4f electrons of Tm are held in the core, so any band edge, level or trapping that they would bring is left out. Unless it is said below, a deep level stays put while those edges move, so its depth changes by that edge's shift.", "The defect's levels aren't settled, since at a charge of −1 the whole cell rearranged. Started from the same rearrangement, the perfect supercell gains nothing that matters in PBEsol, so the rearrangement is the defect's own, and reaches too far for this cell.", "The study goes on without counting those runs of the defect, so none of the numbers below is settled. That leaves no calculated state at a charge of −1, though one there may be stable. It may lie far lower, so any formation energy below may be far too high, and any charge beyond those that were calculated is a guess. As the Fermi level rises through the gap, the defect's charge goes from +1 to 0. (+1/0) lies 6.90 eV above the valence-band top and 2.35 eV below the conduction-band bottom. A missing state could only deepen the donor level.", "At a charge of +1, it has 2 F at 1.14 to 1.17 Å. At a charge of 0, with one unpaired electron and 71% of the atoms' spin on one H, it has 6 F at 2.35 to 2.59 Å, 2 Tm at 2.74 Å and 2 Ca at 2.81 Å.", "Formation energy, not settled: 0.89 eV with the Fermi level in mid-gap (−3.74 eV at the valence-band top and 3.16 eV at the conduction-band bottom), under the conditions of growth that favour the defect most, with a chemical potential, counted from the element at 0 K, of −0.71 eV for H, in equilibrium with H₂ gas at 1000 K and 1 bar. Steam and other gaseous compounds are counted only as solids at 0 K, so in a crystal that hydrogen reduces easily the true energy is higher. Where the energy is below zero, the defect would form until it had moved the Fermi level. From H₂ gas at 1000 K and 1 bar, whatever else that would form, H⁺ costs −3.74 eV with the Fermi level at the valence-band top.", "At a charge of 0 the defect can capture a hole from the valence-band top, which frees 6.90 eV. Its luminescence isn't settled, since its levels aren't, so these numbers are only for information. The atoms then rearrange, by 17.8 amu^½ Å in mass-weighted distance, and give 6.33 eV to phonons, so the emission peaks at 0.57 eV. Of that relaxation, 0.62 eV is the correction for the cell's size, mostly for the ions' polarisation beyond it. The motion and its forces are only those within the cell. An atom moves by 1.5 Å or more, so that distance is too long if a like site lies nearer. By the forces that set off that motion, the phonons' mean energy is 16 meV, and so the Huang–Rhys factor is 394. That makes the band 0.75 eV wide at half its height in the cold, and 1.37 eV at 300 K. The two states' parabolas cross 0.01 eV up, which is the classical barrier to capture without light. Any error in HSE06's gap passes into these energies.", "At a charge of 0 and −1 at least one starting structure didn't settle, or rearranged the whole cell, and is left out.", "These further numbers aren't settled. A state at a charge of −1 isn't counted, since the whole cell rearranged. If it is counted, then by r²SCAN's own states, at +1, 0 and −1, (+1/−1) lies 3.54 eV below the conduction-band bottom."], "on_the_method": {"known_error": "This sort of defect wasn't checked systematically, but donors' levels deeper than 0.1 eV were 0.4 eV from measured ones on average, and anion vacancies' 0.6 eV; formation energies were 0.5 eV off for Schottky and Frenkel pairs, nearly all in halides, and a like calculation of neutral oxygen vacancies was 0.8 eV off."}}, "run_times": {"this_property": ["Our DFT code, r²SCAN single point (18 atoms, 75 k-points): 27 s on 4 vCPUs (Intel Xeon).", "Our DFT code, HSE06 single point (18 atoms, 18 k-points): 24 s on 16 vCPUs (Intel Xeon).", "Our DFT code, r²SCAN single point with band energies (18 atoms, 64 k-points, bands at 4 k-points): 14 s on 4 vCPUs (Intel Xeon).", "Our DFT code, r²SCAN DFPT Γ-point phonons, permittivity and Born charges with their ground state (18 atoms, 75 k-points): 9.6 min on 16 vCPUs (Intel Xeon).", "pydefect, finite-size charge corrections, 13 runs: 2 to 3 s each on 4 vCPUs (Intel Xeon), summing to 29 s.", "Its runs, timed or not, include those on the perfect crystal, and any on an element, but not those behind its hull of competing phases."]}}